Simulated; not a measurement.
{"formula": "TlBiTe2", "space_group": "R-3m", "property": "point defect", "of": {"defect": "Pb on Tl's site"}, "method": {"name": "HSE06 supercell at one k-point, with the atoms held where r²SCAN+rVV10 left them after a search in PBEsol, and corrected for its size", "program": "VASP 6.6.1, with our DFT code for the band gap and the permittivities, and pydefect 0.10.1 for the correction"}, "notes": ["Charges from +1 to −1 were calculated, in a supercell of 48 atoms whose images lie 12.2 Å apart. There, at one mean-value k-point, away from Γ, VASP relaxed ten defect structures with PBEsol, and then, with r²SCAN+rVV10, the best at each charge that the defect held. A relaxation stops, often at its first step in the second functional, once it is predicted to gain under 4 meV more in the first or 8 meV in the second, and that gain is counted. One that runs out of steps may have up to 50 meV left. The size correction (after Kumagai and Oba) uses a static permittivity of 65 to 114 by axis.", "Only the nearest neighbours are listed, so longer bonds may be left out.", "A shallow level's depth isn't the hybrid's own, since the model takes its mass and permittivity from the study in r²SCAN.", "The remaining notes are on the crystal's structure and ground state.", "Without spin–orbit coupling, the gap in r²SCAN+rVV10 of a compound of Pb, Bi or Po can be far wider than the real one, as it is in PbTe and Bi₂Te₃.", "With spin–orbit coupling a gap in r²SCAN+rVV10 is usually too narrow, so it needn't be nearer the real one than the gap without."], "caution": "Some of these results are doubtful; see the notes after them.", "structure": {"cell": {"a": 4.522, "c": 23.504}, "sites": [["Tl", "3a", 0, 0, 0], ["Bi", "3b", 0, 0, 0.5], ["Te", "6c", 0, 0, 0.242]], "relaxed_in": "r²SCAN+rVV10", "starting_structure": "a calculated one from the Materials Project"}, "values": {"host_band_gap_eV": 0.67, "stable_charges": [1, 0], "further_charges_may_be_stable": true, "transition_levels": [{"charges": "+1/0", "above_valence_band_eV": 0.67, "below_conduction_band_eV": 0.0, "kind": "shallow donor"}]}, "ground_state": {"method": "r²SCAN+rVV10", "program": "our DFT code", "energy_above_hull_meV_per_atom": 0, "magnetic_order": "none"}, "notes_on_the_results": {"notes": ["VASP then ran HSE06 on two of the defect's structures and on the perfect cell, with the atoms held. Those are the states that were stable in r²SCAN or might become so, and the hybrid hasn't tested any other charge. The valence-band top is the perfect cell's highest level, moved by r²SCAN's step from its k-point to the true top, and the gap of 0.7 eV is HSE06's by our DFT code. Spin–orbit coupling is left out, and may narrow that gap by up to about 1 eV.", "As the Fermi level rises through the gap, the defect's charge goes from +1 to 0. (+1/0) is shallow: no deeper state of its electron was found, and a hydrogen-like model with a calculated band mass of 0.16 free-electron masses binds it by under 0.01 eV. No negative state was found to be stable in the gap.", "Counting from the valence-band top, the study from r²SCAN+rVV10's energies, in the same gap, has (+1/0) shallow, under 0.01 eV from the conduction-band bottom by a hydrogen-like model.", "At a charge of +1, it has 6 Te at 3.27 to 3.32 Å, where Tl had 6 Te at 3.38 Å.", "In HSE06 some of the charge is in a band at a charge of 0, so that state is left out.", "Spin–orbit coupling is left out, and could move a level in the 6p shell of Pb by half an eV or more, though hardly one in its 6s shell. At a charge of −1 the extra electrons spread widely from each of the search's usual starting structures that settled in PBEsol, whose conduction band lies too low. So four distorted starting structures were relaxed again at a k-point where that band lies 0.38 eV higher. None gave a settled structure with those electrons localised in the gap. A DX centre isn't ruled out.", "These further numbers aren't settled. A state at a charge of 0 isn't counted, since some of the charge is in a band. If it is counted, then by HSE06's own states, at +1 and 0, (+1/0) lies 0.35 eV inside the conduction band. The energy of so spread an electron depends on the cell. At its one k-point, the perfect crystal's lowest empty level lies 0.52 eV above the conduction-band bottom, and the electron gains up to 0.08 eV by exchange with itself."], "on_the_method": {"known_error": "Twenty donors' levels were 0.13 eV from measured ones on average, but the eight deeper than 0.1 eV were 0.3 off and the worst 1.2."}}, "run_times": {"this_property": ["Our DFT code, r²SCAN single point, 2 runs (4 atoms): 7 s (64 k-points) and 10 s (256 k-points) on 4 vCPUs (AMD EPYC).", "Our DFT code, r²SCAN single point with band energies, 3 runs (4 atoms, 196 k-points): from 5 s (bands at 11 k-points) to 15 s (bands at 98 k-points) on 4 vCPUs (AMD EPYC), summing to 27 s.", "Our DFT code, HSE06 single point with band energies (4 atoms, 108 k-points, bands at 2 k-points): 33 s on 16 vCPUs (AMD EPYC).", "Our DFT code, r²SCAN single point with band energies (4 atoms, 196 k-points, bands at 4 k-points): 8 s on 4 vCPUs (Intel Xeon 6975P-C).", "Our DFT code, r²SCAN DFPT Γ-point phonons, permittivity and Born charges with their ground state (4 atoms, 256 k-points, further k-points of its own for the field's response): 3.3 min on 4 vCPUs (Intel Xeon Platinum 8175M).", "pydefect, finite-size charge corrections, 10 runs: 2 to 3 s each on 4 vCPUs, summing to 24 s.", "Its runs, timed or not, include those on the perfect crystal, and the semilocal search for the defect's structures."]}}